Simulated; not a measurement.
{"formula": "Ba2UOsO8", "space_group": "P-1", "property": "orbital make-up of the electronic states", "method": {"name": "r²SCAN, with Löwdin's projections of the states", "program": "our DFT code", "known_error": "In our tests on 61 crystals, our DFT code and VASP agreed within 0.05 eV on a centre and 1 point on a share nine times in ten, but another choice of orbitals often changes a share by 10 to 60% of itself, and typically moves a centre by 0.1 eV, or by 0.3 for an early metal's d and 0.7 for a metal's p."}, "notes": ["Our DFT code projects the states on free atoms' orbitals, made orthogonal by Löwdin's method, and our own script averages over energy, so counts and shares are approximate.", "A shell's centre is the mean energy of the middle 80% of its filled states, over all its element's atoms, and its marks are the means around their 10% and 90% points. Its count includes its share of the bonds, so a formally empty shell has one too.", "What a shell has below the lowest energy that is counted, as in the 2s bands of N, O and F, is left out, so its count can be short.", "Energies are from the valence-band top, and states are counted down to −12 eV, or −17 for Ba 5p. A shell may have gaps between its marks, so its centre is a mean and needn't be a level. Weight in a distant band can pull a mark far out, and the centre too.", "In reality the 5f states of U are much changed by spin–orbit coupling and by correlation, which are left out, so their figures are only a rough guide.", "The shares of the highest filled and the lowest empty state are means over any states that are degenerate with them. Those within 0.3 eV can differ, since a flatter band nearby can outweigh that state.", "The rest of the states lies in shells that aren't named, such as most elements' outer s, or in no orbital, as between the atoms. Most metals' empty p shells aren't projected on, so their neighbours' counts and shares take in part of that weight.", "The empty d shell of Ba is projected on for the shares, and not for the counts.", "The d shells of Ba and U are wide enough to take in part of the neighbours' states, so their weight in the filled states can be too high.", "These states are calculated without spin–orbit coupling, which would split Ba 5p and Os 5d.", "The remaining notes are on the crystal's structure and ground state.", "Where empty 5f levels set the gap, that in r²SCAN can be far narrower than a hybrid functional's, and we haven't tested it against measurement."], "structure": {"cell": {"a": 6.041, "b": 6.304, "c": 6.485, "alpha": 76.56, "beta": 66.71, "gamma": 77.4}, "sites": [["Ba", "2i", 0.3852, 0.3181, 0.3261], ["U", "1a", 0, 0, 0], ["Os", "1c", 0, 0.5, 0], ["O", "2i", 0.1899, 0.2092, 0.0775], ["O", "2i", 0.2088, 0.6658, 0.0682], ["O", "2i", 0.2041, 0.5197, 0.7114], ["O", "2i", 0.2379, 0.0178, 0.6977]], "relaxed_in": "r²SCAN", "starting_structure": "a calculated one from the Alexandria database"}, "values": {"filled_shells": {"Ba 5p": {"electrons_per_atom": 5.9, "centre_eV": -11.7, "lower_mark_eV": -11.9, "upper_mark_eV": -10.5}, "U 6d": {"electrons_per_atom": 1.6, "centre_eV": -4.32, "lower_mark_eV": -6.1, "upper_mark_eV": -3.3}, "U 5f": {"electrons_per_atom": 2.5, "centre_eV": -2.75, "lower_mark_eV": -4.1, "upper_mark_eV": -0.9}, "Os 5d": {"electrons_per_atom": 5.1, "centre_eV": -5.29, "lower_mark_eV": -6.9, "upper_mark_eV": -0.3}, "O 2p": {"electrons_per_atom": 4.8, "centre_eV": -3.46, "lower_mark_eV": -6.1, "upper_mark_eV": -1.8}}, "shares_within_0.3_eV_of_the_valence_band_top_percent": {"O 2p": 42, "Os 5d": 41, "U 5f": 11, "Ba 5d": 2, "the rest": 4}, "shares_within_0.3_eV_of_the_conduction_band_bottom_percent": {"Os 5d": 47, "O 2p": 41, "U 5f": 5, "Ba 5d": 4, "the rest": 3}, "shares_of_the_highest_filled_state_percent": {"O 2p": 43, "Os 5d": 31, "U 5f": 21, "Ba 5d": 1, "the rest": 3}, "shares_of_the_lowest_empty_state_percent": {"Os 5d": 48, "O 2p": 35, "U 5f": 8, "Ba 5d": 5, "the rest": 4}}, "ground_state": {"method": "r²SCAN", "program": "our DFT code", "energy_above_hull_meV_per_atom": 67, "magnetic_order": "none"}, "notes_on_the_results": {"notes": ["The highest energy at which Ba 5p holds most of the states is −11.25 eV, and the next band begins 4.10 eV above that."]}, "run_times": {"this_property": ["Our DFT code, r²SCAN single point with density of states, 2 runs (12 atoms, 150 k-points, 900-point k-mesh for the density of states): 75 to 80 s each on 16 vCPUs (Intel Xeon).", "Of these, the runs added for the analysis of the shells (methods run: r²SCAN) used 20 vCPU-minutes.", "Of these, the runs added for the analysis of the band edges (methods run: r²SCAN) used 21 vCPU-minutes.", "A calculation may also rest on runs that weren't added for it."]}}